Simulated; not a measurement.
{"formula": "RbPbAs", "space_group": "P3m1", "property": "spin–orbit splittings at the band edges", "method": {"name": "r²SCAN with spin–orbit coupling", "program": "dft", "known_error": "In our tests on 11 semiconductors with no atom heavier than tellurium, r²SCAN's split-off energies were typically 5% under the measured ones (in Carrier and Wei, arXiv:cond-mat/0403409), while its gaps are usually too narrow, and its spin splittings have had only one test against measurement (Sakano et al., arXiv:1205.3005)."}, "notes": ["The bands, and so the gap, were made self-consistent with spin–orbit coupling, with no atom moved.", "Coordinates of k are in the reciprocal axes of the conventional cell.", "The remaining notes are on the crystal's structure and ground state.", "The ground state's two gaps alone don't show whether spin–orbit coupling has inverted the bands.", "Without spin–orbit coupling, the gap in r²SCAN+rVV10 of a compound of Pb, Bi or Po can be far wider than the real one, as it is in PbTe and Bi₂Te₃.", "With spin–orbit coupling a gap in r²SCAN+rVV10 is usually too narrow, unless the bands are inverted, so it needn't be nearer the real one than the gap without."], "caution": "Some of these results are doubtful; see the notes after them.", "structure": {"cell": {"a": 4.303, "c": 6.491}, "sites": [["Rb", "1a", 0, 0, 0], ["Pb", "1b", "1/3", "2/3", 0.446], ["As", "1c", "2/3", "1/3", 0.653]], "relaxed_in": "r²SCAN+rVV10", "starting_structure": "a calculated one from the Alexandria database"}, "values": {"r²SCAN_gap_without_the_coupling_eV": 0.58, "r²SCAN_gap_with_the_coupling_eV": 0.36, "valence_top_at": "near k = (0.04, 0.04, 0.5)", "conduction_bottom_at": "near k = (0.03, 0.02, 0.5)", "valence_spin_splitting_meV": 140, "conduction_spin_splitting_meV": 310, "conduction_spin_splitting_coefficient_α_eV_Å": 2.3}, "ground_state": {"method": "r²SCAN+rVV10", "program": "dft", "energy_above_hull_meV_per_atom": 10, "magnetic_order": "none"}, "notes_on_the_results": {"notes": ["In so narrow a gap the coupling may have inverted the bands, which this calculation doesn't check.", "Without the coupling, neither edge is a threefold level that lies clear of the other bands, so no split-off energy is given.", "Spins at the valence edge: the band's two branches lie 138 meV apart. The edge lies 0.129 Å⁻¹ from A, where time reversal makes them meet, and 395 meV higher than the band there. That is more than the splitting, so the edge has been moved by something else, and no linear coefficient describes it. Close to A the band's branches part by 2αk, with α of 0.51 eV Å across [0 0 1] and next to nothing along it, which doesn't count as the edge's.", "Spins at the conduction edge: the band's two branches lie 311 meV apart. The edge lies 0.072 Å⁻¹ from A, where time reversal makes them meet, and 93 meV lower than the band there. Near A they part by 2αk, with a linear coefficient α of 2.29 eV Å across [0 0 1] and next to nothing along it. The spins circle round the point at right angles to k, in Rashba's pattern. Their component along any one axis makes up at most 50% of their squared length, with each direction of k weighted by its splitting squared. Rashba's pattern makes up 100% of the spins' squared length, with the same weights.", "The remaining notes are on the crystal's structure and ground state.", "The crystal lies 10 meV per atom above another structure of this formula, one from Alexandria in space group P6_3mc."]}, "run_times": {"this_property": ["r²SCAN single point, 2 runs (3 atoms): 6 s (108 k-points) and 21 s (450 k-points) on 4 vCPUs (Intel Xeon).", "r²SCAN single point with band energies, 4 runs (3 atoms, 245 k-points): from 9 s (bands at 42 k-points) to 28 s (bands at 161 k-points) on 4 vCPUs (Intel Xeon), summing to 84 s.", "r²SCAN+SOC single point with band energies (3 atoms, 240 k-points, with a search for the band edges over many further k-points): 13 s on 16 vCPUs (Intel Xeon).", "Together these used 11 vCPU-minutes."]}}